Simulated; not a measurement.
{"formula": "ScZrFeCo", "space_group": "P4mm", "property": "magnetocrystalline anisotropy and orbital moments", "method": {"name": "r²SCAN with spin–orbit coupling, in the projected form, by second variation, summed by tetrahedra", "program": "dft", "known_error": "On 20 ferromagnetic metals in our tests, given their measured structures and orders, it had the measured easy direction for 16 and the anisotropy constant within a factor of two for 10, but another order can reverse its sign. r²SCAN has no unique form for spins that can tilt. On 60 random magnets with small cells, in the DFT code but with smearing, older PAW data and coarser k-meshes, the spin–orbit part in its multicollinear form, which we trust less, differed from the projected form's by a median of 21%, and had the other sign for 6. In the projected form, second variation came within 10% of self-consistent runs for 56 of the 58 of those that had both."}, "notes": ["In the calculated order, spins are opposed in all of the Co–Fe pairs at 3.04 Å and in none of the Co–Co pairs at 3.19 Å. The real crystal's pattern can be another.", "The anisotropy is for 0 K, and includes the dipolar energy. We haven't tested the orbital moments against measurements.", "The remaining notes are on the crystal's structure and ground state.", "r²SCAN puts the magnetic metals Cr, Fe and Co too low in energy beside many of their compounds, so one that has been made can seem unstable, most of all where that element is among its competing phases.", "r²SCAN can give a metal moments that are too large, or that the real one lacks, and can choose the wrong order."], "structure": {"cell": {"a": 3.189, "c": 6.274}, "sites": [["Sc", "1a", 0, 0, 0], ["Zr", "1a", 0, 0, 0.4937], ["Fe", "1b", 0.5, 0.5, 0.2578], ["Co", "1b", 0.5, 0.5, 0.7426]], "relaxed_in": "r²SCAN", "starting_structure": "a calculated one from the Alexandria database"}, "values": {"anisotropy_constant_MJ_per_m3": -0.32, "anisotropy_energy_meV_per_magnetic_atom": -0.063, "easy_plane_at_right_angles_to": "c", "direction_is_clear_of_the_k_point_error": true, "orbital_moments_μB": {"spins along c": {"Zr": -0.003, "Fe": 0.028, "Co": 0.046}, "spins along a": {"Zr": -0.001, "Fe": 0.035, "Co": 0.047}}}, "ground_state": {"method": "r²SCAN", "program": "dft", "energy_above_hull_meV_per_atom": 104, "magnetic_order": "ferrimagnetic"}, "notes_on_the_results": {"notes": ["Spin–orbit coupling is added to the collinear state by second variation. In r²SCAN the spin moments within atomic spheres are Sc −0.05, Zr −0.10, Fe 1.50, Co −1.31 μB. The magnetic atoms are taken to be those of Fe and Co.", "The spins lie in the plane at right angles to c. Along c they cost 0.063 meV per magnetic atom more, so K = −0.317 MJ/m³, to within about 0.049 from the k-points and how they are summed.", "In meV per magnetic atom, the energy along a less that along c is made of −0.043 from spin–orbit coupling in second variation with smearing, −0.007 from removing the smearing and −0.013 from the dipolar fields between the atoms (without a sample's shape). Half the change in each element's spin–orbit energy is Sc +0.001, Zr +0.053, Fe −0.066, Co −0.031. That splits what two elements cause together equally between them, and would add up to the first part if second order were exact.", "Orbital moments are means over a site's atoms, projected on orthogonalised (Löwdin) atomic orbitals, in second variation, and positive where parallel to the atom's spin.", "The dipolar part is summed over the spin density of the run without spin–orbit coupling. It leaves out each atom's field on itself, taking an atom to be all the points that lie nearest to it. With touching spheres as the atoms, it would be −0.011 meV per magnetic atom, in place of −0.013.", "In its projected form, r²SCAN sees the spin density only along the direction that is being tested, so a tilt of the spins away from that direction has no exchange field.", "The finest k-mesh has 15,552 points. The directions' energies are summed on it by tetrahedra, which have no smearing but converge more slowly with the k-mesh. The density, the spin and orbital moments and the elements' shares have a Gaussian smearing of 0.1 eV. The PAW data and the cutoff, of 561 eV, are the defaults of the DFT code."]}, "run_times": {"this_property": ["r²SCAN single point (4 atoms, 576 k-points, spin-polarised): 16 s on 4 vCPUs (Intel Xeon).", "NumPy and SciPy, dipolar sum over the spin density: 1 s on 4 vCPUs (Intel Xeon).", "r²SCAN single point with force-theorem magnetic anisotropy, continued from the converged state, 2 runs (4 atoms, 576 k-points, spin-polarised): 1.8 min (4,608-point k-mesh for the non-self-consistent bands) and 4.0 min (15,552-point k-mesh for the non-self-consistent bands) on 4 vCPUs (Intel Xeon).", "Together these used 24 vCPU-minutes."]}}